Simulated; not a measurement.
{"material": "amorphous SiO₂/largely crystalline HfO₂ with an oxide layer of 75% Ba and 25% Pb", "family": "dipole layers between amorphous silica and largely crystalline hafnia", "design": {"dopant": "Pb", "codopant": "Ba", "share": 75}, "added_cations_1e14_per_cm2": {"Ba": 5.44, "Pb": 1.81}, "method": "Learned potentials made this structure. NEP89 quenched the two films, and PET-MAD relaxed them, and then, with every mass set to 25 u, melted the middle of the stack at 5000 K, held it at 3200 K for 4.5 ps, cooled it to 1400 K in 9 ps and then to 100 K, and relaxed it. r²SCAN at 500 eV (PAW, Γ point, dipole correction) then relaxed it for up to 12 steps, towards 0.12 eV/Å. Atoms tagged 0 stayed where the potentials put them, and those tagged 2 moved as one body. The undoped stacks' and crystalline oxides' values were calculated beforehand in the DFT code, with the same PAW files. A threshold shift is the vacuum step of a blank, which is the same stack with a layer of HfO₂, less this stack's.", "check_against_measurements": "This method missed its check: for six elements, differences between mean shifts were 0.32 V off, where 0.25 was allowed and predicting no change gives 0.44. That supports a large change's direction, and not its size. The other quantities are unchecked. No measured shift was compared for Ba. No measured shift was compared for Pb.", "limits": "There is no silicon channel, gate metal or fixed charge, and the layer was put at the interface by hand. The potentials have no explicit long-range electrostatics. PET-MAD's energies favour large dipoles more than r²SCAN's do, so it probably exaggerates differences between layers. The slab's free faces can set its gap. The melt's height is fixed by an assumed volume for each oxide, which the added thickness mostly repeats.", "note": "This is one small glass. Its step scatters from glass to glass by 0.6 to 1.2 V, depending on the layer, so only the mean of many is a prediction. A state's shares are as the DFT code divides it among the atoms, and another division would give other shares.", "zero_of_the_shifts": "The blank only adds HfO₂ to HfO₂, which should shift nothing, yet its vacuum step lies 0.26 ± 0.05 V from that of the stack with no layer, for an unknown cause. So the zero of these shifts is unsure by about that much, and those from the blank were mostly more negative than the measured ones.", "threshold_shift_of_all_cells_V": {"mean": -1.368, "standard_error": 0.085, "cells": 128, "mean_from_the_stack_with_no_layer": -1.103}, "r2SCAN": {"vacuum_step_hafnia_less_silica_eV": -2.85, "slab_gap_eV": 2.18, "highest_filled_state_shares": {"Si": 0.04, "O": 0.92, "Hf": 0.0, "Ba": 0.03, "Pb": 0.0}, "lowest_empty_state_shares": {"Si": 0.0, "O": 0.46, "Hf": 0.54, "Ba": 0.0, "Pb": 0.0}, "threshold_shift_V": 2.229, "largest_force_left_eV_per_angstrom": 0.098, "dopants": {"Ba": {"effective_coordination_number": 6.06, "oxygen_bond_angstrom": 2.726, "share_of_its_oxygens_on_Si": 0.63, "share_of_its_oxygens_on_Hf": 0.41}, "Pb": {"effective_coordination_number": 2.66, "oxygen_bond_angstrom": 2.268, "share_of_its_oxygens_on_Si": 1.0, "share_of_its_oxygens_on_Hf": 0.0}}, "Si_O_Si_bridges": 42, "oxygens_on_one_Si": 12, "O_O_bonds": 0}, "structure_from_the_learned_potentials": {"cell_angstrom": [10.5, 10.5, 30.0], "elements": "Si O O Si Si O O O O Si O O O Si O Si O Si O O O O Si O Si Si Si Si O O Si O O O Si Si Si Si O O O O Si O O O Si O O O O O O O O Si O O O O O O O O O Si O Si O Si O Si O O O Hf O O Hf O Hf Hf Hf O O Hf Hf O Hf O O O Hf O Hf O O O O O Hf Hf O O Hf O Hf O O O O O O Hf Hf O O Hf O O O O O Hf O Hf O O O Hf O Hf O O O Hf Hf O O Hf O O O O O O Ba Pb Ba O O O Ba O O O Ba Ba Pb Ba", "tags": "0111101011101010110111000111001100110100100001010011111111011110001000012122112121212112222112111121222122111121111221221211222222122112121121211111111111111111", "positions_angstrom": [[6.169, 8.598, 8.574], [5.259, 1.249, 12.834], [9.675, 3.136, 9.826], [9.934, 9.852, 11.093], [8.832, 4.9, 13.613], [3.147, 6.063, 6.814], [6.615, 9.638, 11.841], [7.966, 6.501, 6.071], [5.519, 8.121, 9.967], [9.463, 7.913, 13.551], [3.311, 5.181, 10.629], [3.481, 0.656, 8.234], [9.334, 4.15, 12.244], [1.668, 5.991, 7.505], [9.282, 9.107, 12.429], [1.436, 3.488, 6.205], [4.045, 2.906, 14.545], [3.883, 2.05, 13.226], [7.749, 8.847, 8.765], [2.992, 8.282, 13.766], [5.165, 1.13, 10.214], [0.762, 0.018, 11.74], [9.06, 3.06, 6.551], [9.16, 4.525, 7.196], [2.323, 1.757, 8.422], [10.416, 3.768, 11.14], [4.243, 8.445, 14.766], [1.967, 6.033, 10.475], [2.502, 4.258, 5.192], [5.231, 5.897, 5.414], [8.755, 7.836, 9.506], [9.1, 8.391, 15.045], [0.892, 1.212, 8.944], [1.892, 6.64, 8.984], [6.426, 8.05, 11.333], [1.006, 1.32, 12.684], [6.396, 6.218, 6.558], [6.182, 10.443, 13.171], [6.425, 4.864, 7.496], [9.197, 1.808, 7.584], [8.716, 6.498, 13.27], [5.918, 7.503, 7.414], [6.14, 3.351, 6.919], [2.119, 2.193, 6.87], [5.834, 2.175, 7.988], [2.954, 2.922, 9.374], [3.899, 4.96, 5.842], [7.44, 0.454, 14.024], [10.445, 3.09, 5.611], [4.702, 3.563, 6.17], [1.985, 7.165, 11.613], [3.624, 3.041, 11.971], [0.674, 5.087, 10.669], [0.912, 2.656, 11.764], [7.438, 4.126, 13.932], [3.884, 3.664, 10.491], [5.457, 3.917, 10.375], [9.246, 0.591, 10.172], [7.493, 2.953, 6.036], [5.024, 7.161, 15.317], [7.864, 7.373, 10.787], [10.08, 8.631, 10.03], [2.525, 1.118, 13.282], [9.209, 6.753, 8.402], [0.376, 6.528, 6.584], [5.028, 0.92, 8.653], [0.051, 1.444, 13.985], [9.854, 1.72, 9.067], [5.696, 10.062, 8.153], [9.309, 6.097, 6.954], [1.32, 4.409, 7.565], [2.021, 7.063, 13.241], [7.288, 10.149, 22.99], [1.466, 5.271, 17.37], [2.034, 2.413, 24.756], [5.538, 3.785, 23.28], [0.494, 10.156, 19.818], [2.183, 8.849, 21.23], [3.79, 6.368, 24.383], [7.893, 8.031, 18.405], [2.038, 3.783, 23.282], [6.884, 8.023, 20.152], [9.037, 9.035, 23.283], [5.314, 9.088, 21.212], [5.541, 5.223, 24.806], [3.771, 0.275, 17.359], [1.581, 4.625, 19.206], [7.287, 7.623, 22.799], [0.29, 6.37, 24.383], [0.285, 7.622, 22.798], [9.038, 7.664, 24.756], [7.706, 6.028, 20.274], [3.941, 6.081, 21.077], [5.54, 10.473, 24.806], [0.313, 1.508, 20.662], [3.067, 9.254, 18.791], [8.952, 1.086, 20.214], [7.489, 3.314, 18.573], [2.035, 7.663, 24.758], [4.363, 0.971, 19.252], [2.037, 9.034, 23.284], [7.29, 6.37, 24.382], [3.783, 7.622, 22.8], [3.618, 9.162, 16.125], [0.288, 1.12, 24.38], [0.288, 10.147, 22.992], [9.074, 9.799, 19.034], [3.482, 3.864, 18.857], [2.488, 1.265, 20.901], [2.452, 5.683, 13.882], [0.284, 2.371, 22.796], [2.28, 1.209, 16.737], [2.62, 6.54, 19.68], [9.443, 6.327, 21.184], [7.263, 3.945, 20.372], [9.038, 10.473, 24.806], [3.782, 2.371, 22.797], [6.783, 1.314, 18.68], [0.29, 4.899, 22.993], [2.039, 10.472, 24.807], [0.591, 2.934, 19.381], [5.535, 2.414, 24.752], [6.007, 2.294, 20.404], [3.965, 2.736, 20.41], [2.041, 5.222, 24.808], [3.788, 1.12, 24.381], [9.035, 2.414, 24.752], [3.788, 4.898, 22.993], [5.536, 7.664, 24.754], [9.038, 3.785, 23.28], [5.243, 6.835, 19.82], [7.289, 1.121, 24.379], [3.787, 10.147, 22.993], [0.085, 8.574, 17.923], [5.683, 0.901, 17.052], [5.538, 9.035, 23.282], [3.661, 10.085, 20.603], [7.284, 2.374, 22.796], [6.98, 10.002, 19.544], [1.37, 8.297, 19.402], [9.039, 5.223, 24.806], [0.171, 6.313, 19.738], [7.289, 4.9, 22.99], [9.105, 4.159, 21.223], [0.568, 7.629, 13.73], [5.783, 7.274, 12.514], [4.06, 6.193, 17.395], [6.793, 2.307, 10.962], [0.879, 9.868, 15.472], [8.915, 8.363, 20.953], [2.451, 4.234, 21.169], [9.8, 4.66, 14.883], [7.039, 9.218, 16.135], [5.26, 9.563, 14.182], [5.269, 4.457, 21.137], [8.448, 0.479, 17.587], [9.524, 6.306, 16.97], [5.072, 5.16, 13.284], [8.36, 2.229, 15.032], [1.672, 3.539, 15.332]]}, "structure_after_r2SCAN": {"cell_angstrom": [10.5, 10.5, 30.0], "elements": "Si O O Si Si O O O O Si O O O Si O Si O Si O O O O Si O Si Si Si Si O O Si O O O Si Si Si Si O O O O Si O O O Si O O O O O O O O Si O O O O O O O O O Si O Si O Si O Si O O O Hf O O Hf O Hf Hf Hf O O Hf Hf O Hf O O O Hf O Hf O O O O O Hf Hf O O Hf O Hf O O O O O O Hf Hf O O Hf O O O O O Hf O Hf O O O Hf O Hf O O O Hf Hf O O Hf O O O O O O Ba Pb Ba O O O Ba O O O Ba Ba Pb Ba", "tags": "0111101011101010110111000111001100110100100001010011111111011110001000012122112121212112222112111121222122111121111221221211222222122112121121211111111111111111", "positions_angstrom": [[6.169, 8.598, 8.574], [5.181, 1.214, 12.821], [9.691, 3.147, 9.824], [9.9, 9.868, 11.095], [8.786, 4.952, 13.603], [3.147, 6.063, 6.814], [6.601, 9.639, 11.83], [7.966, 6.501, 6.071], [5.5, 8.124, 9.956], [9.432, 7.956, 13.558], [3.32, 5.178, 10.633], [3.481, 0.656, 8.234], [9.262, 4.254, 12.198], [1.668, 5.991, 7.505], [9.239, 9.14, 12.436], [1.436, 3.488, 6.205], [4.024, 2.914, 14.536], [3.836, 2.051, 13.224], [7.749, 8.847, 8.765], [2.925, 8.294, 13.892], [5.146, 1.134, 10.216], [0.716, 0.054, 11.755], [9.06, 3.06, 6.551], [9.16, 4.525, 7.196], [2.323, 1.757, 8.422], [10.383, 3.822, 11.142], [4.25, 8.442, 14.807], [1.991, 6.055, 10.48], [2.502, 4.258, 5.192], [5.231, 5.897, 5.414], [8.742, 7.827, 9.509], [9.128, 8.466, 15.062], [0.892, 1.212, 8.944], [1.892, 6.64, 8.984], [6.397, 8.051, 11.321], [0.939, 1.354, 12.704], [6.396, 6.218, 6.558], [6.14, 10.44, 13.153], [6.425, 4.864, 7.496], [9.197, 1.808, 7.584], [8.623, 6.563, 13.332], [5.918, 7.503, 7.414], [6.14, 3.351, 6.919], [2.119, 2.193, 6.87], [5.834, 2.175, 7.988], [2.941, 2.931, 9.37], [3.899, 4.96, 5.842], [7.382, 0.482, 14.014], [10.445, 3.09, 5.611], [4.702, 3.563, 6.17], [2.052, 7.192, 11.624], [3.573, 3.026, 11.963], [0.686, 5.129, 10.713], [0.843, 2.712, 11.831], [7.408, 4.157, 13.938], [3.871, 3.654, 10.492], [5.452, 3.896, 10.412], [9.227, 0.598, 10.163], [7.493, 2.953, 6.036], [5.03, 7.147, 15.334], [7.836, 7.365, 10.786], [10.059, 8.63, 10.055], [2.454, 1.147, 13.321], [9.209, 6.753, 8.402], [0.376, 6.528, 6.584], [5.028, 0.92, 8.653], [-0.011, 1.449, 14.011], [9.854, 1.72, 9.067], [5.696, 10.062, 8.153], [9.309, 6.097, 6.954], [1.32, 4.409, 7.565], [2.005, 7.077, 13.249], [7.257, 10.264, 23.033], [1.463, 5.332, 17.386], [2.003, 2.528, 24.799], [5.507, 3.9, 23.323], [0.476, 10.259, 19.854], [2.154, 8.949, 21.274], [3.759, 6.483, 24.426], [7.871, 8.126, 18.438], [2.007, 3.898, 23.326], [6.877, 8.126, 20.178], [9.006, 9.15, 23.326], [5.297, 9.197, 21.258], [5.509, 5.338, 24.85], [3.777, 0.333, 17.399], [1.558, 4.724, 19.226], [7.255, 7.738, 22.842], [0.259, 6.485, 24.426], [0.254, 7.737, 22.842], [9.006, 7.779, 24.799], [7.678, 6.127, 20.344], [3.909, 6.185, 21.105], [5.508, 10.588, 24.849], [0.294, 1.606, 20.698], [3.05, 9.354, 18.839], [8.937, 1.217, 20.241], [7.435, 3.444, 18.621], [2.004, 7.778, 24.801], [4.33, 1.074, 19.3], [2.006, 9.149, 23.327], [7.258, 6.485, 24.425], [3.751, 7.737, 22.843], [3.709, 9.193, 16.191], [0.257, 1.235, 24.424], [0.257, 10.262, 23.036], [9.067, 9.904, 19.049], [3.484, 3.982, 18.931], [2.464, 1.367, 20.967], [2.429, 5.694, 13.888], [0.253, 2.486, 22.84], [2.284, 1.233, 16.752], [2.605, 6.635, 19.702], [9.432, 6.42, 21.215], [7.233, 4.043, 20.424], [9.007, 10.588, 24.849], [3.75, 2.486, 22.84], [6.78, 1.417, 18.721], [0.258, 5.014, 23.036], [2.007, 10.587, 24.85], [0.586, 3.026, 19.418], [5.504, 2.53, 24.795], [5.981, 2.389, 20.454], [3.937, 2.827, 20.464], [2.01, 5.337, 24.851], [3.757, 1.236, 24.424], [9.004, 2.53, 24.795], [3.757, 5.013, 23.036], [5.504, 7.779, 24.797], [9.007, 3.9, 23.324], [5.216, 6.939, 19.872], [7.258, 1.236, 24.422], [3.756, 10.262, 23.036], [0.084, 8.666, 17.951], [5.684, 0.986, 17.106], [5.506, 9.15, 23.325], [3.64, 10.185, 20.641], [7.252, 2.489, 22.839], [6.986, 10.112, 19.611], [1.36, 8.403, 19.432], [9.008, 5.338, 24.849], [0.156, 6.394, 19.776], [7.258, 5.015, 23.034], [9.081, 4.266, 21.276], [0.527, 7.618, 13.681], [5.712, 7.292, 12.492], [4.076, 6.213, 17.41], [6.788, 2.289, 10.954], [0.956, 9.885, 15.419], [8.9, 8.449, 21.003], [2.412, 4.354, 21.22], [9.78, 4.706, 14.854], [7.042, 9.325, 16.134], [5.253, 9.537, 14.173], [5.242, 4.556, 21.196], [8.43, 0.59, 17.63], [9.546, 6.412, 16.902], [5.047, 5.147, 13.237], [8.33, 2.267, 14.999], [1.636, 3.57, 15.301]]}, "run_times": ["melt and quench of 2 cells with the learned potential PET-MAD, 64 runs (160 atoms): 2,989 to 5,808 s each on 4 vCPUs (AMD EPYC, Intel Xeon).", "r²SCAN relaxation, 128 runs (160 atoms): 133 to 1,210 s each on 16 vCPUs (AMD EPYC, Intel Xeon).", "HSE06 single point, 4 runs (160 atoms): 426 to 1,100 s each on 16 vCPUs (AMD EPYC, Intel Xeon)."]}